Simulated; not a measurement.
{"formula": "La2Zr2O7", "space_group": "Cmc2_1", "property": "spontaneous polarisation and its reversal", "method": {"name": "r²SCAN, by the Berry phase along a path from a relaxed non-polar structure, at 0 K", "program": "The DFT code, with our own scripts for that structure, the path, the branch and the barrier", "known_error": "In our tests on 22 ferroelectric phases, the polarisation at 0 K was typically 28% from the one measured at finite temperature and usually too high, by half or more in all five with barriers under 5 meV per atom. At worst it was 6.6 times the measured one in SrBi₂Ta₂O₉ and 3.5 times in Sn₂P₂S₆, or 1.9 and 2.3 times other published values, which we took up only after seeing those misses. No measurement tests the barrier or the field."}, "notes": ["The polarisation is the change from the reference, a non-polar structure halfway to the reversed crystal, on the one branch that the Berry phase follows over 7 points of a path from there to the crystal, which are interpolated and not relaxed. It is the charge that this route carries, and one that moves other atoms, or turns whole molecules, can give another size or the opposite sign.", "The reference was relaxed with its symmetry held, and is given with its own axes, origin and order of sites.", "The reference is the top of the path. Another route could be easier.", "The ideal field comes from the path's steepest slope of the energy against the polarisation, with the whole crystal turning over at once. Real crystals switch at far lower fields, by moving the walls between domains, if they don't break down first.", "Of three far references that were found, DFT was given only the two that a learned potential, PET-OMat, chose after relaxing each itself. No value here is the potential's.", "The remaining notes are on the crystal's structure and ground state.", "The gap in r²SCAN is typically 20 to 30% too narrow, by our tests."], "caution": "Some of these results are doubtful; see the notes after them.", "values": {"spontaneous_polarisation_μC_per_cm2": 14.3, "switching_barrier_upper_bound_meV_per_atom": 33.6, "polar_well_depth_upper_bound_meV_per_atom": 33.6, "ideal_switching_field_upper_bound_MV_per_cm": 39.3, "its_components_along_the_axes_μC_per_cm2": {"c": 14.3}, "quanta_between_branches_μC_per_cm2": {"c": 28.4}, "shifts_along_the_polarisation_Å": {"La1": 0.28, "La2": -0.06, "Zr1": 0.01, "Zr2": 0.09, "O1": -0.07, "O2": -0.07, "O3": -0.08, "O4": -0.06, "O5": 0.38, "O6": 0.27, "O7": -0.37}, "reference_band_gap_eV": 4.03, "reference_energy_above_the_crystal_meV_per_atom": 33.6, "reference_structure": {"space_group": "Cmcm", "cell": {"a": 4.062, "b": 27.868, "c": 5.834}, "sites": [["La", "4c", 0, 0.2819, 0.25], ["La", "4c", 0, 0.5542, 0.25], ["Zr", "4c", 0, 0.1573, 0.25], ["Zr", "4c", 0, 0.9455, 0.25], ["O", "4a", 0, 0, 0], ["O", "4c", 0, 0.4581, 0.25], ["O", "4c", 0, 0.6481, 0.25], ["O", "8f", 0, 0.0979, 0.0269], ["O", "8f", 0, 0.2122, 0.0035]]}}, "structure": {"cell": {"a": 4.087, "b": 27.558, "c": 5.79}, "sites": [["La", "4a", 0, 0.0566, 0], ["La", "4a", 0, 0.2161, 0.4416], ["Zr", "4a", 0, 0.3423, 0.4534], ["Zr", "4a", 0, 0.4461, 0.9679], ["O", "4a", 0, 0.0415, 0.4389], ["O", "4a", 0, 0.1483, 0.9399], ["O", "4a", 0, 0.2849, 0.6849], ["O", "4a", 0, 0.2898, 0.195], ["O", "4a", 0, 0.3901, 0.7405], ["O", "4a", 0, 0.4114, 0.2746], ["O", "4a", 0, 0.4861, 0.6374]], "relaxed_in": "r²SCAN", "starting_structure": "a guess, made by putting other elements into another crystal's structure, and relaxing or resizing it with learned potentials"}, "ground_state": {"method": "r²SCAN", "program": "dft", "energy_above_hull_meV_per_atom": 70, "magnetic_order": "none"}, "notes_on_the_results": {"notes": ["The shifts of the crystal's sites run from the reference to the crystal, and are measured from the mean of the O atoms. The largest shift in any direction is 0.53 Å, of O.", "The path has a gap at every point that was calculated.", "The search went on to far references, which take a large shear, or a shift of over 1.2 Å for some atom or 0.56 Å as a root mean square. Their paths' values are printed only for comparison, since a real crystal may well not switch by so long a route.", "A far one, in space group P2/m, lies 132 meV per atom above the crystal. Its unrelaxed path's barrier is 531 meV per atom, and it carries 14.3 μC/cm².", "A far one, in space group P2_1/c, lies 37.0 meV per atom above the crystal. Its unrelaxed path's barrier is 893 meV per atom, and it carries 99.4 μC/cm².", "The remaining notes are on the crystal's structure and ground state.", "The crystal lies 70 meV per atom above another structure of this formula, a measured one (COD 2002248) in space group Fd-3m."]}, "run_times": {"this_property": ["r²SCAN relaxation, 5 runs (22 atoms): from 6 s (30 k-points, 2 steps) to 26 s (30 k-points, 15 steps) on 16 vCPUs (AMD EPYC), summing to 81 s.", "r²SCAN single point, 3 runs (22 atoms): from 10 s (120 k-points) to 12 s (189 k-points) on 16 vCPUs (AMD EPYC), summing to 32 s.", "r²SCAN single point with band energies, 4 runs (22 atoms): from 8 s (40 k-points, bands at 45 k-points) to 14 s (30 k-points, bands at 70 k-points) on 16 vCPUs (AMD EPYC), summing to 42 s.", "r²SCAN single point with band energies, 4 runs (22 atoms): from 14 s (30 k-points, bands at 10 k-points) to 16 s (30 k-points, bands at 15 k-points) on 4 vCPUs (AMD EPYC), summing to 62 s.", "r²SCAN single point with Berry-phase polarisation, 28 runs (22 atoms): from 57 s (180 k-points) to 3.8 min (245 k-points) on 16 vCPUs (AMD EPYC), summing to 54 min.", "The learned potential PET-OMat, screening of polarisation-switching paths (22 atoms, 3 paths): 22 s on 4 vCPUs (AMD EPYC).", "Together these used 15 vCPU-hours."]}}